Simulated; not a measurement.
{"formula": "HfTi3N4", "space_group": "Pm-3m", "property": "plasma frequency and Fermi velocity", "method": {"name": "r²SCAN", "program": "The DFT code and BoltzTraP2 26.3.1", "known_error": "In our tests on 28 metals, its plasma frequencies missed the measured ones by 13% in the median and were mostly too high, most of all in the magnets Fe and FeSn, at 1.7 and 2.6 times the measured."}, "notes": ["BoltzTraP2 interpolated the bands from 110 irreducible k-points. The sums over the Fermi surface are at 300 K, without spin–orbit coupling. The plasma frequency is Drude's, unscreened. All electrons are taken to have one mean free path λ, which isn't calculated. Correlations that make electrons heavier are left out."], "caution": "The crystal's structure or ground state is in some doubt; see the notes after the results.", "values": {"plasma_frequency_eV": 7.35, "rms_fermi_velocity_1e5_m_per_s": 7.18, "resistivity_times_mean_free_path_1e-16_ohm_m2": 6.65}, "structure": {"cell": {"a": 4.325}, "sites": [["Hf", "1a", 0, 0, 0], ["Ti", "3c", 0, 0.5, 0.5], ["N", "1b", 0.5, 0.5, 0.5], ["N", "3d", 0.5, 0, 0]], "relaxed_in": "r²SCAN", "starting_structure": "an ordered model of a disordered alloy, made by putting other elements into a structure from the Materials Project or the Crystallography Open Database and relaxing it with the learned potential PET-OMat"}, "ground_state": {"method": "r²SCAN", "program": "dft", "energy_above_hull_meV_per_atom": 37, "magnetic_order": "none"}, "notes_on_the_results": {"notes": ["The remaining notes are on the crystal's structure and ground state.", "Another structure of this formula, one from Alexandria in space group Cmmm, lies 6 meV per atom below the crystal."]}, "run_times": {"this_property": ["r²SCAN single point with band energies, 3 runs (8 atoms, 9×9×9 k-mesh): from 7 s (bands at 56 k-points) to 18 s (bands at 320 k-points) on 4 vCPUs (AMD EPYC), summing to 34 s.", "BoltzTraP2, band interpolation and Boltzmann transport, 2 runs (8 atoms, 6 bands): 11 s (56 irreducible k-points) and 11 s (110 irreducible k-points) on 4 vCPUs (AMD EPYC).", "Together these used 3.7 vCPU-minutes."]}}